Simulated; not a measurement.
{"title": "A matched pair for the selective deposition of Ru: Ru(tmm)(CO)₃, with toluidine as the inhibitor, on TiN(100) and on Si₃N₄", "precursor": "Ru(tmm)(CO)₃ [tricarbonyl(trimethylenemethane)ruthenium]", "inhibitor": "toluidine [p-toluidine]", "series": ["Selective deposition: Ru(tmm)(CO)₃ [tricarbonyl(trimethylenemethane)ruthenium], after each inhibitor, on two surfaces. The first is bare TiN(100), and the second is amorphous Si₃N₄ with 4.3 NH₂ and 4.3 NH per nm²"], "method": "Plane-wave PAW DFT, on periodic slabs. Learned potentials quenched any glass and proposed the poses and paths, and r²SCAN+rVV10 refined the lowest, so it gives the structures, bond lengths and charges. The other functionals' energies are single points on those structures, with hybrids only where the slab has a gap. A lower pose or path may exist, and only a few sorts of first reaction were searched. On a layer those were up to three sorts at what is left of the surface, and one attack on the inhibitor.", "known_errors": "Such calculations failed our test of whether they predict a measured selectivity. A kinetic rule, which we fixed beforehand, turned their energies into a call of growth on one surface, on the other, or with no selectivity. It was right for 22 of 50 published cases (44%), where always saying “no selectivity” is right for 25. Of the 25 selective cases it got 6 and had 3 backwards, and it called 9 of the other 25 selective. Where all the functionals agreed it was right for 19 of 38. On 24 further cases it got 11, as does that same guess. This tests the slabs, the energies and that rule together, and says nothing of any one energy's accuracy. The simpler comparisons of rates that are given here weren't tested themselves, and neither they nor the methods' agreement should be read as a forecast of whether or where a film grows. Each surface is one small, ideal patch, which is taken to stay as it is. A rate is that of the most reactive site that was found, however scarce, so a face with few such sites can seem as reactive as one with many. Steps, grain boundaries, dirt, later reactions, the precursor's decomposition in the gas and the growth of nuclei are left out, so a ratio of first steps' rates isn't a film's selectivity. This method's transition states missed our check against measurements: r²SCAN+rVV10 put 18 of 19, mostly of small molecules on silicon and metals, lower against the gas than experiments do, and was off by 0.38 eV on average (76% of their mean size, or 3.7 decades in a rate at 250 °C), and rev-vdW-DF2 by 0.30 eV (59%). A second check judged r²SCAN+rVV10's mean errors by pass marks that we fixed beforehand. Its measurements are mostly of small molecules, and its desorptions mostly of weakly bound ones, near 200 K. The 55 free-energy barriers to desorption from metals were 22% off, mostly too high, which passes, but is no better than guessing one value for all (rev-vdW-DF2 was 30% off, mostly too low, and misses). Without Au and Ag r²SCAN+rVV10's error is 32%, which would miss. The 31 on bare oxides and graphite were 18% off, which passes (rev-vdW-DF2 was 29% off, and misses). The 20 prefactors of desorption were 1.5 decades off, mostly too high, which only just passes, but is no better than guessing one value for all. The 16 free-energy barriers to a first reaction on metals were 26% off, mostly too low, which misses (rev-vdW-DF2 was 26% off, mostly too low, and misses). The 14 free-energy barriers to a layer's decomposition on metals were 51% off, mostly too high, which misses, and is no better than guessing one value for all (rev-vdW-DF2 was 50% off, and misses). The worst was four times too high, in a perfect layer that left its fragments no free site, and 3 more layers gave no value. The 10 chances that a precursor reacts at a collision were 4.2 decades off, too high in 8, which misses, and is no better than guessing one value for all (rev-vdW-DF2 was 4.0 decades off, too high in 8, and misses). About half of those references are our estimates from the dose that saturates a face, whereas the calculation is for its best site. The 12 chances that H₂ or CH₄ reacts at a collision with a metal were 1.6 decades off, too high in 12, which passes (rev-vdW-DF2 was 1.0 decades off, too high in 10, and passes). The 43 full layers' densities were 27% off, which misses. On metals the outcome was right for 42 of 43 molecules that react on heating, and 18 of 27 that leave whole, which misses. Another 5 of its slowest cases hadn't ended. No rate was checked for a precursor of Mo, Ru or Hf, on a native oxide, or for any precursor on a layer. The Si₃N₄ slab isn't in its lowest form. The values here count from the slab as it was prepared, unless they say otherwise.", "definitions": "Energies are electronic ones, in eV, with no zero-point term. A binding energy, a top and a reaction energy count from the surface and the molecule apart, and are negative where they lie lower. A reaction's top is its highest saddle, or what stands in for one, and its products may lie higher still. Its barrier is that top above the whole molecule's bound state, as it's given. No barrier was searched between that state and the gas or a path's start, so the desorption barrier is taken as the binding's size. A reaction's values are those of the site where its path was followed, and its product may lie lower at another. A table of the fastest reaction's rates takes each method's own fastest at each temperature. But on a layer each reaction's way in from the gas was followed too, and gives the top where it's the harder step. A star marks what is bound to the surface, and ·H a molecule or ligand that has taken up a hydrogen.", "rates": {"about": "Rates are by transition-state theory, from each named method's energies on r²SCAN+rVV10's structures, with a value for each temperature. The spread is the range of the methods' logarithms. rev-vdW-DF2 and optB88-vdW are close kin, so their agreement shows little. Gases are ideal, with their translation, rigid rotation, symmetry number and spin. Calculated vibrations are r²SCAN+rVV10's harmonic ones, of the whole molecule and of the surface's light atoms that it engages. A small imaginary one counts as real, and any under 50 cm⁻¹ is raised to that. Estimated vibrations come from a rule of ours, which turns a gas's rigid motions into soft vibrations and is fitted to calculated ones, so their prefactors are only typical ones. On 919 calculated states, most of them outside that fit, it misses the free energy's thermal part by 12% on average (about 13-fold in a rate at 280 °C), and by far more with bulky ligands, so it's shifted to match a like calculated state where there is one. For a bulky precursor that is bonded or reacting on an insulator's layer, that shift instead comes from fits of ours to how tightly its structure is held, made on about 4,000 calculated states. With each face left out in turn, they miss those states' thermal part by 5% on average (about threefold in a rate at 250 °C). They're less sure in the most crowded states, and at a top that is no saddle. On a conductor's layer the same fits are used, and are less sure, since they were made on insulators. They're corrected there by half of their mean miss on the clean face, for that precursor or else for others. Every site is taken to cover 0.2 nm², to match the calculated one, to ignore its neighbours and to trap each molecule that strikes it while it's empty. Desorption follows from that by detailed balance. “At once” marks a constant over kT/h, about 10¹³ s⁻¹, where this theory fails and no spread is given. A reaction's rate is how fast an unreacted site is converted for good, if that were its only reaction. A product can fall back until its by-product leaves, or until a further step uses it up, which is assumed to take a second. Only the time that a site spends unreacted is counted, so a rate can exceed that step's. An H atom that splits off an arriving molecule on a metal is assumed not to return. The rate includes the wait for a molecule, so it can't exceed the collisions, and methods that all reach that limit may still differ on the barrier. Tunnelling, other conformers and a weakly bound molecule's free gliding are left out, so the spread isn't the whole error. These are single steps on an ideal face, and not rates of growth.", "celsius": [150, 250, 350], "pressures_Pa": {"precursor": 10, "inhibitor": 100}}, "surfaces": {"TiN(100)": {"is": "bare TiN(100)", "work_function_eV": {"r²SCAN+rVV10": 2.79}}, "Si₃N₄": {"is": "amorphous Si₃N₄ with 4.3 NH₂ and 4.3 NH per nm²", "note": "This is one patch of 1.2 nm² of one glass, whose sites differ from each other and from other patches'. Its top has tetrahedra that share an edge, which may be unusually reactive.", "slab's_band_edges_from_the_vacuum_eV": {"r²SCAN+rVV10": {"highest_filled": -4.53, "lowest_empty": -0.76}, "HSE06-D3(BJ)": {"highest_filled": -5.15, "lowest_empty": -0.75}}}}, "precursor_on_the_clean_surfaces": {"TiN(100)": {"cell": "1.16 nm², 104 atoms before the gas, 3×3 k-points and 540 eV", "whole_molecule": {"held_by": "2 bonds between its C and the face's Ti and 3 bonds between its O and the face's Ti", "shortest_distances_Å": {"its C to the face's Ti": 2.13, "its O to the face's Ti": 2.13}, "its_most_stretched_bond": "C–O, by 8%", "bader_charge_of_the_bound_molecule_e": -1.15, "binding_energy_eV": {"r²SCAN+rVV10": -1.53, "rev-vdW-DF2": -1.04, "optB88-vdW": -1.26, "spread": "0.49 eV (32%)"}, "vibrations": "calculated", "desorption": {"log10_prefactor_per_second_at_250_C": 19.3, "log10_rate_constant_per_second": {"r²SCAN+rVV10": [1.7, 7.4], "rev-vdW-DF2": [7.6, 9.9, 11.4], "optB88-vdW": [5.0, 7.8, 9.6]}}}, "fastest_reaction_by_r²SCAN+rVV10_at_250_C": {"equation": "Ru(tmm)(CO)₃ → Ru(tmm)(CO)₂* + CO*", "doubts": ["Some of these results are doubtful; see the notes after them."], "sort": "scission of its Ru–CO bond", "lengths_at_its_top_Å": {"Ru–C, parting": 2.74}, "bader_charge_of_the_gas's_atoms_at_its_end_e": -1.15, "reaction_energy_eV": {"r²SCAN+rVV10": -1.75, "rev-vdW-DF2": -1.32, "optB88-vdW": -1.57, "spread": "0.43 eV (25%)"}, "vibrations": "calculated", "log10_prefactor_per_second_at_250_C": 13.1, "notes_on_the_results": {"doubts": ["By r²SCAN+rVV10 at 250 °C its product mostly falls back, so its rate rests on the assumed further step, and would be higher if that is quicker, as when its parts move apart on the metal or one of them desorbs.", "Its reaction energy is that of a lower form of the product, to which no way was calculated."]}}, "other_reactions": [{"equation": "Ru(tmm)(CO)₃ → RuC₇H₆O₃*, with new covalent bonds", "r²SCAN+rVV10": {"reaction_energy_eV": -1.32}, "notes_on_the_results": {"doubts": ["At 250 °C its product mostly falls back."]}}, {"equation": "Ru(tmm)(CO)₃ → C₇H₅O₃Ru* + H*, by C–H scission, with the H going to the face's N", "r²SCAN+rVV10": {"reaction_energy_eV": 0.11}, "notes_on_the_results": {"doubts": ["At 250 °C its product mostly falls back."]}}]}, "Si₃N₄": {"cell": "1.16 nm², 105 atoms before the gas, 1×1 k-points and 540 eV", "whole_molecule": {"held_by": "no bond or hydrogen bond, going by distances", "shortest_distances_Å": {"its H to the face's N": 2.42}, "bader_charge_of_the_bound_molecule_e": -0.03, "binding_energy_eV": {"r²SCAN+rVV10": -0.68, "rev-vdW-DF2": -0.58, "optB88-vdW": -0.78, "HSE06-D3(BJ)": -0.76, "ωB97M-V": -0.72, "spread": "0.20 eV (29%)"}, "vibrations": "calculated", "desorption": {"log10_prefactor_per_second_at_250_C": 17.0, "log10_rate_constant_per_second": {"r²SCAN+rVV10": [10.3, 11.6, 12.4], "rev-vdW-DF2": [11.5, 12.6, "at once"], "optB88-vdW": [9.1, 10.6, 11.7], "HSE06-D3(BJ)": [9.3, 10.8, 11.8], "ωB97M-V": [9.8, 11.2, 12.1], "spread": [2.4, 2.0, null]}}}, "fastest_reaction_by_r²SCAN+rVV10_at_250_C": {"equation": "Ru(tmm)(CO)₃ → Ru(tmm)(CO)₂* + CO", "sort": "loss of its CO to the gas", "lengths_at_its_top_Å": {"Ru–C, parting": 2.59, "Ru–N, forming": 2.79}, "reaction_energy_with_the_by_product_in_the_gas_eV": {"r²SCAN+rVV10": 0.4, "rev-vdW-DF2": 0.5, "optB88-vdW": 0.27, "HSE06-D3(BJ)": 0.17, "ωB97M-V": 0.06, "spread": "0.44 eV (110%)"}, "desorption_barrier_of_the_by_product_eV": {"r²SCAN+rVV10": 0.23, "rev-vdW-DF2": 0.2, "optB88-vdW": 0.27, "HSE06-D3(BJ)": 0.23, "ωB97M-V": 0.22, "spread": "0.07 eV (30%)"}, "vibrations": "calculated", "log10_prefactor_per_second_at_250_C": 13.0}, "other_reactions": [{"equation": "N–H* + Ru(tmm)(CO)₃ → N–Ru(CO)₃(tmm·H)*", "doubts": ["Some of these results are doubtful; see the notes after them."], "r²SCAN+rVV10": {"reaction_energy_eV": -0.41}, "notes_on_the_results": {"doubts": ["At 250 °C its product mostly falls back.", "Its saddle is very loose, or another motion's.", "Its reaction energy is that of a lower form of the product, to which no way was calculated."]}}, {"equation": "Ru(tmm)(CO)₃ → RuC₇H₆O₃(NH₂)*, with what it took from the face in brackets", "r²SCAN+rVV10": {"reaction_energy_eV": -0.61}}]}}, "inhibitor_on_the_clean_surfaces": {"TiN(100)": {"cell": "1.16 nm², 104 atoms before the gas, 3×3 k-points and 510 eV", "whole_molecule": {"held_by": "1 bond between its N and the face's Ti", "shortest_distances_Å": {"its N to the face's Ti": 2.37}, "bader_charge_of_the_bound_molecule_e": -0.09, "binding_energy_eV": {"r²SCAN+rVV10": -1.52, "rev-vdW-DF2": -1.3, "optB88-vdW": -1.48, "spread": "0.22 eV (14%)"}, "vibrations": "calculated", "desorption": {"log10_prefactor_per_second_at_250_C": 18.4, "log10_rate_constant_per_second": {"r²SCAN+rVV10": [1.4, 6.8], "rev-vdW-DF2": [4.0, 6.8, 8.6], "optB88-vdW": [1.9, 7.2]}}}, "fastest_reaction_by_r²SCAN+rVV10_at_250_C": {"equation": "toluidine → C₇H₈N* + H*, by N–H scission, with the H going to the face's N", "doubts": ["Some of these results are doubtful; see the notes after them."], "sort": "scission of its N–H bond at the face's N", "lengths_at_its_top_Å": {"N–H, parting": 1.39, "H–N, forming": 1.25}, "bader_charge_of_the_gas's_atoms_at_its_end_e": -0.32, "vibrations": "calculated and estimated", "log10_prefactor_per_second_at_250_C": 13.2, "notes_on_the_results": {"doubts": ["By r²SCAN+rVV10 at 250 °C its H could return within a second, so its rate holds only if that H is carried off."]}}, "other_reactions": [{"equation": "toluidine → C₇H₈N* + H*, by C–H scission, with the H going to the face's N", "notes_on_the_results": {"doubts": ["At 250 °C its product mostly falls back."]}}, {"equation": "toluidine → C₇H₈N* + H*, by C–H scission, on the face's metal atoms", "doubts": ["Some of these results are doubtful; see the notes after them."], "notes_on_the_results": {"doubts": ["Its reaction energy is that of a lower form of the product, to which no way was calculated."]}}]}, "Si₃N₄": {"cell": "1.16 nm², 105 atoms before the gas, 1×1 k-points and 510 eV", "whole_molecule": {"held_by": "2 hydrogen bonds between its H and the face's N and 1 hydrogen bond between its N and the face's H", "shortest_distances_Å": {"its H to the face's N": 2.07, "its N to the face's H": 2.17}, "bader_charge_of_the_bound_molecule_e": -0.02, "binding_energy_eV": {"r²SCAN+rVV10": -0.91, "rev-vdW-DF2": -0.83, "optB88-vdW": -0.99, "HSE06-D3(BJ)": -1.0, "ωB97M-V": -0.95, "spread": "0.17 eV (19%)"}, "vibrations": "calculated", "desorption": {"log10_prefactor_per_second_at_250_C": 18.0, "log10_rate_constant_per_second": {"r²SCAN+rVV10": [8.5, 10.3, 11.5], "rev-vdW-DF2": [9.5, 11.1, 12.2], "optB88-vdW": [7.6, 9.6, 10.9], "HSE06-D3(BJ)": [7.4, 9.5, 10.8], "ωB97M-V": [8.0, 9.9, 11.2], "spread": [2.1, 1.6, 1.4]}}}, "fastest_reaction_by_r²SCAN+rVV10_at_250_C": {"equation": "toluidine → C₇H₈N* + H*, by N–H scission, opening one of the face's Si–N bonds", "sort": "scission of its N–H bond", "lengths_at_its_top_Å": {"N–H, parting": 1.03, "N–Si, parting": 2.64, "H–N, forming": 2.03, "N–Si, forming": 1.96}, "bader_charge_of_the_gas's_atoms_at_its_end_e": -0.42, "vibrations": "calculated", "log10_prefactor_per_second_at_250_C": 12.0}, "other_reactions": [{"equation": "NH₂* + toluidine → C₇H₈N* + NH₃", "doubts": ["Some of these results are doubtful; see the notes after them."], "r²SCAN+rVV10": {"reaction_energy_with_the_by_product_in_the_gas_eV": -0.28}, "notes_on_the_results": {"doubts": ["On its path the molecule comes near its periodic image, so the values include that contact."]}}]}}, "inhibitor_layers": {"TiN(100)": {"form": "a layer of C₇H₈N from toluidine, held by N–Ti bonds (toluidine → C₇H₈N* + ½ H₂)", "doubts": ["Some of these results are doubtful; see the notes after them."], "molecules_in_the_cell": 10, "molecules_per_nm2": 5.6, "height_Å": 7.7, "bonds_to_the_face": {"N–Ti": {"for_each_molecule": 1.0, "mean_Å": 1.96}}, "share_of_the_face_hidden_from_above": 1.0, "widest_opening_from_above_Å": 0.0, "widest_opening_with_one_missing_Å": 1.4, "energy_of_adding_the_first_eV": {"r²SCAN+rVV10": -1.39, "rev-vdW-DF2": -1.08, "optB88-vdW": -1.31, "spread": "0.31 eV (22%)"}, "notes_on_the_results": {"doubts": ["The program warned of the cell with 11 molecules (density in vacuum)."]}}, "Si₃N₄": {"no_layer": "No layer was built, since by r²SCAN+rVV10 the whole molecule leaves within a second even at 100 °C, and no reaction that was found would leave a lasting product within an hour at 1 kPa and up to 400 °C."}}, "precursor_on_a_full_layer": {"TiN(100)": {"cell": "1.78 nm², with 320 atoms in the slab and its layer, 2×2 k-points and a cutoff of 540 eV", "not_searched": ["The clean face's reaction Ru(tmm)(CO)₃ → C₇H₅O₃Ru* + H*, by C–H scission, with the H going to the face's N wasn't searched here.", "The clean face's reaction Ru(tmm)(CO)₃ → RuC₇H₆O₃*, with new covalent bonds wasn't searched here."], "whole_molecule": {"held_by": "no bond or hydrogen bond, going by distances", "shortest_distances_Å": {"its O to an inhibitor's H": 2.61}, "height_of_its_Ru_above_the_undisturbed_layer's_highest_heavy_atom_Å": 4.0, "bader_charge_of_the_bound_molecule_e": -0.02, "binding_energy_eV": {"r²SCAN+rVV10": -0.38, "rev-vdW-DF2": -0.31, "optB88-vdW": -0.48, "spread": "0.17 eV (45%)"}, "vibrations": "estimated", "desorption": {"log10_rate_constant_per_second": {"r²SCAN+rVV10": ["at once", "at once", "at once"], "rev-vdW-DF2": ["at once", "at once", "at once"], "optB88-vdW": ["at once", "at once", "at once"]}}}, "other_reactions": [{"equation": "[C₇H₈N]* + Ru(tmm)(CO)₃ → [C₇H₈N]Ru(tmm)(CO)₂* + CO, where the inhibitor's group is in square brackets", "doubts": ["Some of these results are doubtful; see the notes after them."], "notes_on_the_results": {"doubts": ["No path was found.", "The potential found no structure in which its bonds could be held half made."]}}]}}, "precursor_on_a_layer_with_one_molecule_missing": {"TiN(100)": {"cell": "1.78 nm², with 304 atoms in the slab and its layer, 2×2 k-points and a cutoff of 540 eV", "not_searched": ["The clean face's reaction Ru(tmm)(CO)₃ → C₇H₅O₃Ru* + H*, by C–H scission, with the H going to the face's N wasn't searched here.", "The clean face's reaction Ru(tmm)(CO)₃ → RuC₇H₆O₃*, with new covalent bonds wasn't searched here."], "whole_molecule": {"held_by": "no bond or hydrogen bond, going by distances", "shortest_distances_Å": {"its C to an inhibitor's H": 2.51}, "height_of_its_Ru_above_the_undisturbed_layer's_highest_heavy_atom_Å": 3.1, "bader_charge_of_the_bound_molecule_e": 0.0, "binding_energy_eV": {"r²SCAN+rVV10": -0.5, "rev-vdW-DF2": -0.42, "optB88-vdW": -0.62, "spread": "0.20 eV (40%)"}, "vibrations": "estimated", "desorption": {"log10_rate_constant_per_second": {"r²SCAN+rVV10": ["at once", "at once", "at once"], "rev-vdW-DF2": ["at once", "at once", "at once"], "optB88-vdW": [11.5, 12.6, "at once"]}}}}}, "comparison": {"about": "These are calculated steps on ideal slabs, and no forecast of whether or where a film grows, even where the methods agree. A rule that we built on such steps called 22 of 50 published cases of selective deposition rightly (44%), where always saying “no selectivity” gets 25. What follows comes from the same states as the rates above. The precursor's uptake is how often an empty site gains it for at least a second. Where the bound molecule stays that long, every collision is assumed to count, less any that a calculated saddle before that state turns back. Otherwise it's the collisions times the chance of its likeliest reaction that leaves its central atom there. It has a range where a product can fall back or carry that atom off, or where the whole molecule, if it ignored its neighbours, would fill most sites but leaves within a second, as the further step that uses that state up takes a second or no time. Where r²SCAN+rVV10 has a by-product leave within that second, its calculated exit is the further step, and gives no range. By our own criterion the inhibitor stays where a lone molecule takes the layer's form within 100 s at 100 Pa, and then can't return to the gas within a second. A form that loses an H to a metal, or an acidic one to a bare metallic nitride's N or a metal's adsorbed O (whose hop to the metal is assumed), stays instead unless it's over 0.2 eV uphill in free energy, with that H adsorbed or gone as H₂ at 0.1 Pa, and always where we lack the H's energy. The layer is then taken to be complete, unless heat removes one of its molecules, or takes one over the top of a scission on a metal (other than a β hydrogen's), within a second, which may only thin it, and the precursor then has no rate. Nor has it where a form that wouldn't last crosses such a top, or loses one of two fragments other than H, sooner than it returns to the gas. Otherwise, where no form stays the surface is taken to be clean, though a few molecules may still break there, and where only another form does, whose layer wasn't calculated, the precursor has no rate. A layer is full by our own cut-off on what a further molecule gains, and a missing molecule's site is as it was before the inhibitor came. Further bonds, cross-links and reactions of a molecule's leftover ligands are left out, and only a few sorts of loss were searched. A form that has given off a by-product is assumed not to return, though on a hydroxylated oxide it might, by taking a neighbouring OH's proton.", "the_inhibitor's_fate": {"TiN(100)": {"note": "These leave out its decomposition, which has no calculated rate.", "r²SCAN+rVV10": ["stays unless it decomposes", "stays unless it decomposes", "stays but may not fill its layer"], "rev-vdW-DF2": ["stays but may not fill its layer", "stays but may not fill its layer", "stays but may not fill its layer"], "optB88-vdW": ["stays unless it decomposes", "stays unless it decomposes", "stays but may not fill its layer"]}, "Si₃N₄": {"r²SCAN+rVV10": ["reacts too slowly to stay", "reacts too slowly to stay", "reacts too slowly to stay"], "rev-vdW-DF2": ["reacts too slowly to stay", "reacts too slowly to stay", "reacts too slowly to stay"], "optB88-vdW": ["reacts too slowly to stay", "reacts too slowly to stay", "reacts too slowly to stay"], "HSE06-D3(BJ)": ["reacts too slowly to stay", "reacts too slowly to stay", "reacts too slowly to stay"], "ωB97M-V": ["reacts too slowly to stay", "reacts too slowly to stay", "reacts too slowly to stay"]}}, "log10_of_the_precursor's_uptake_on_TiN(100)_over_that_on_Si₃N₄": {"without the inhibitor": {"r²SCAN+rVV10": ["9.8 to 14.6", "7.6 to 13.8", "4.3 to 12.1"], "rev-vdW-DF2": ["6.8 to 14.6", "3.6 to 12.0", "0.9 to 9.7"], "optB88-vdW": ["6.6 to 12.8", "3.6 to 11.2", "0.9 to 9.0"], "spread": [3.2, 4.0, 3.4]}}, "at_250_C": {"the inhibitor": "By r²SCAN+rVV10, on TiN(100) the inhibitor stays unless it decomposes, and on Si₃N₄ it reacts too slowly to stay. On TiN(100) the layer's form lasts only if the H that it loses is carried off. On TiN(100) no rate is given for the layer's loss by heat or H₂.", "without the inhibitor": "By r²SCAN+rVV10, on TiN(100) the precursor is taken up by reacting (Ru(tmm)(CO)₃ → Ru(tmm)(CO)₂* + CO*), at about 10^3 s⁻¹, or at about 10^4 s⁻¹ if the product of another path (Ru(tmm)(CO)₃ → RuC₇H₆O₃*, with new covalent bonds), which can fall back, is used up at once. On Si₃N₄ the precursor is taken up by reacting (Ru(tmm)(CO)₃ → Ru(tmm)(CO)₂* + CO), at about 10^-10 s⁻¹, or at about 10^-5 s⁻¹ if the product of another path (N–H* + Ru(tmm)(CO)₃ → N–Ru(CO)₃(tmm·H)*), which can fall back, is used up at once. Its calculated uptake is at least tenfold faster on TiN(100) by all 3 methods."}}, "run_times": {"about": "Measured hours of all the calculations that this pair draws on, most of which other records share. A card is a GPU.", "programs": ["dft", "dft", "PET-MAD-S 1.6.0", "simple-dftd3 1.7"], "r²SCAN+rVV10": {"core_hours": 1314.71}, "rev-vdW-DF2": {"core_hours": 134.25}, "optB88-vdW": {"core_hours": 164.77}, "HSE06-D3(BJ)": {"core_hours": 7.12, "card_hours": 0.06}, "ωB97M-V": {"core_hours": 30.43, "card_hours": 0.11}, "searches, and other runs": {"core_hours": 663.87, "card_hours": 0.22}}}